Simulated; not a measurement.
{"formula": "BiCrTeO6", "space_group": "P-31c", "property": "magnetic ground state among collinear orders", "method": {"name": "r²SCAN+U (U = 1 eV on Cr)", "program": "dft", "known_error": "On oxides and halides with a U in our tests, it told rightly whether a magnet has a net moment or is an antiferromagnet in 158 of 184, missed measured ordered moments by 0.3 μB on average, and gave an order to 10 of 11 that really have none. Its competing phases and elements may have used one too. Put on one zero, their energies agreed within 0.13 meV per atom in nine of ten, but about one magnetic run in fifty ended in another state."}, "notes": ["The moments are spins alone, and a site's is that within a sphere whose radius is about 0.4 of its atom's shortest bond.", "The values with spin–orbit coupling rest on a further run, with no atom moved and the spins started along c. All the others leave it out.", "In our tests on oxides, the gap in r²SCAN with a U missed measured ones by 0.5 eV on average, and was about as often too wide as too narrow.", "With spin–orbit coupling a gap in r²SCAN+U is usually too narrow, so it needn't be nearer the real one than the gap without.", "The nearest spins form triangles, whose three spins can't all be opposed. So a non-collinear order, which this search leaves out, may be lower."], "caution": "Some of these results are doubtful; see the notes after them.", "structure": {"cell": {"a": 5.179, "c": 9.972}, "sites": [["Bi", "2b", 0, 0, 0], ["Cr", "2c", "1/3", "2/3", 0.25], ["Te", "2d", "2/3", "1/3", 0.25], ["O", "12i", 0.008, 0.3732, 0.6426]], "relaxed_in": "r²SCAN+U (U = 1 eV on Cr)", "starting_structure": "a calculated one from the Materials Project"}, "values": {"magnetic_order": "antiferromagnetic", "kind_of_order_is_decided_in_this_method": true, "net_moment_μB_per_formula_unit": 0.0, "site_moments_μB": {"Cr": [2.42, -2.42]}, "with_spin_orbit": {"sizes_of_spin_moments_μB": {"Cr": 2.42}}, "without_it_on_the_same_k_points": {"sizes_of_spin_moments_μB": {"Cr": 2.42}}, "list_of_orders": [{"order": "the ground state's order (spins opposed in 2/3 of the Cr–Cr pairs at 5.18 Å and 1/3 at 5.81 Å)", "energy_meV_per_magnetic_atom": -5.7}, {"order": "spins opposed in 2/3 of the Cr–Cr pairs at 5.18 Å and half at 5.81 Å", "energy_meV_per_magnetic_atom": -5.6}, {"order": "spins opposed in 2/3 of the Cr–Cr pairs at 5.18 Å and 2/3 at 5.81 Å", "energy_meV_per_magnetic_atom": -5.6}, {"order": "spins opposed in none of the Cr–Cr pairs at 5.18 Å and all at 5.81 Å", "energy_meV_per_magnetic_atom": -0.4}, {"order": "parallel spins", "energy_meV_per_magnetic_atom": 0}]}, "ground_state": {"method": "r²SCAN+U", "program": "dft", "energy_above_hull_meV_per_atom": 0}, "notes_on_the_results": {"notes": ["By their coarse meshes of k-points, the list's energies can be several meV off.", "Spins are opposed in 2/3 of the Cr–Cr pairs at 5.18 Å and in 1/3 at 5.81 Å. The spins form (100) layers 1.5 to 3.0 Å apart, two up and two down.", "This is the lowest state found from seven collinear starts. The list's distances and energies, per Cr, are from rougher runs with fewer k-points, on the structure relaxed from parallel spins. With the full k-points, and relaxed only where that promised a gain, this state lies 5.6 meV per Cr below parallel spins. Relaxing this order promised next to no gain, so its structure is the one to which the parallel start relaxed. The list leaves out further states, from −0.2 up.", "The ground state's band edges weren't searched for again with spin–orbit coupling, so its gap with that may be too wide."]}}